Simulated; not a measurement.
{"formula": "MoPt12Zn3", "space_group": "P4/mmm", "property": "magnetic ground state among collinear orders", "method": {"name": "r²SCAN", "program": "dft", "known_error": "On metals with no moment on V to Ni or in an f shell in our tests, it told rightly whether a magnet has a net moment or is an antiferromagnet in 4 of 7, gave moments to 7 of 18 that have no magnetic order, and made weak magnets' moments several times too large. Its competing phases and elements may have used any of our builds. Put on one zero, their energies agreed within 0.13 meV per atom in nine of ten, but about one magnetic run in fifty ended in another state."}, "notes": ["The moments are spins alone, and a site's is that within a sphere whose radius is about 0.4 of its atom's shortest bond.", "The values with spin–orbit coupling rest on a further run, with no atom moved and the spins started along c. All the others leave it out.", "The polarisation is averaged over about 0.1 eV."], "caution": "Some of these results are doubtful; see the notes after them.", "structure": {"cell": {"a": 3.905, "c": 15.615}, "sites": [["Mo", "1a", 0, 0, 0], ["Pt", "1c", 0.5, 0.5, 0], ["Pt", "1d", 0.5, 0.5, 0.5], ["Pt", "2h", 0.5, 0.5, 0.2499], ["Pt", "4i", 0, 0.5, 0.1238], ["Pt", "4i", 0, 0.5, 0.3758], ["Zn", "1b", 0, 0, 0.5], ["Zn", "2g", 0, 0, 0.2551]], "relaxed_in": "r²SCAN", "starting_structure": "a calculated one from the Alexandria database"}, "values": {"magnetic_order": "ferromagnetic", "kind_of_order_is_decided_in_this_method": false, "net_moment_μB_per_formula_unit": 0.55, "magnetisation_T": 0.027, "site_moments_μB": {"Mo": 0.46}, "spin_polarisation_at_fermi_level_percent": 7, "with_spin_orbit": {"sizes_of_spin_moments_μB": {"Mo": 0.39}, "net_spin_moment_μB_per_formula_unit": 0.47}, "without_it_on_the_same_k_points": {"sizes_of_spin_moments_μB": {"Mo": 0.36}, "net_spin_moment_μB_per_formula_unit": 0.39}, "list_of_orders": [{"order": "parallel spins", "energy_meV_per_magnetic_atom": 0}, {"order": "spins opposed in none of the Mo–Mo pairs at 3.90 Å and all at 15.61 Å", "energy_meV_per_magnetic_atom": 0.4}, {"order": "spins opposed in all of the Mo–Mo pairs at 3.90 Å and none at 15.61 Å (0.2 μB on Mo)", "energy_meV_per_magnetic_atom": 11.5}, {"order": "no moments", "energy_meV_per_magnetic_atom": 12.0}]}, "ground_state": {"method": "r²SCAN", "program": "dft", "energy_above_hull_meV_per_atom": 3}, "notes_on_the_results": {"notes": ["By their coarse meshes of k-points, the list's energies can be several meV off.", "The magnetic order is undecided, since the lowest states are too close to rank with confidence. One of them has opposed spins and no net moment, and the values are for another. DFT often gives a metal weak moments that the real one lacks, so this one's may not be real.", "This is the lowest state found from eight collinear starts. The list's distances and energies, per Mo, are from rougher runs with fewer k-points, on the structure relaxed from parallel spins. With the full k-points, and relaxed only where that promised a gain, the best other state lies 0.3 meV per Mo higher. The list leaves out further states, from +12.4 up.", "Its states at the Fermi level have no value with spin–orbit coupling, since the ground state and the further runs with it and without it don't all have the same net moment, which may or may not be the coupling's doing."]}}